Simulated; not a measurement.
{"property": "adsorption energy", "adsorbate": "AlMe2Cl", "adsorbate_name": "chlorodimethylaluminium", "adsorbate_formula": "C2H6AlCl", "surface": "a free monolayer of MoSe₂", "series": ["Adsorption of the methylaluminium chlorides on a free monolayer of MoSe₂, changing the number of Cl", "Adsorption of compounds of Al on a free monolayer of MoSe₂, changing the ligands", "Adsorption of AlMe2Cl on layered materials, changing the material"], "definition": "The energy of the slab with one adsorbate, less those of the relaxed clean slab and the free adsorbate, so that a negative one means binding. It has no zero-point, thermal or spin–orbit term.", "method": "Plane-wave PAW DFT, with a dipole correction and Gaussian smearing of 0.01 eV, extrapolated to none. r²SCAN+rVV10 relaxed the slabs at a cutoff of 570 eV with a shifted 2×2 mesh. rev-vdW-DF2, RPBE-D3, HSE06-D3 and ωB97M-V are self-consistent single points on those structures, at 510 eV (570 for ωB97M-V). D3 is the dftd3 library's, with zero damping for RPBE and Becke–Johnson damping for HSE06. The free adsorbate is in a box, at Γ, relaxed from a conformer that the learned potential OrbMol chose. The DFT code's cutoffs are the middle of a smooth edge, and its single points have its search for lower electronic states. The slab's runs have no spin, and that with the adsorbate was tested for a magnetic state.", "slab": "The sheet has the bulk crystal's lattice, and one atom is held so that it can't drift. Its cell has 32 Se and 16 Mo, and one adsorbate on one side, which is 0.66 per nm².", "search": "The learned potential PET-MAD with D3 and another learned potential proposed poses from 240 starts and 48 further moves. DFT took a few steps in 10 trials, and went on to relax 2. The search was for the whole molecule, and didn't look for its reactions, whose products may lie much lower. Starts were put in contact, so a barrier may lie between the gas and a structure here.", "known_errors": "Against 9 measured energies of hydrocarbons, N₂ and CO on graphite or graphene, r²SCAN+rVV10 passed our check. It missed them by 0.01 eV on average (3% of their mean), and changes between like cases by 0.02 eV (7%). The other methods' errors in the energies were 6% in rev-vdW-DF2 and 6% in RPBE-D3. None of those adsorbates had Al or Cl, so this case counts as unchecked. In 76 adsorptions of molecules on silicon and, less often, its oxide and nitride, mostly weak ones, the mean differences from our values corrected to CCSD(T) were 8% (0.05 eV) for r²SCAN+rVV10, 10% for rev-vdW-DF2, 12% for ωB97M-V, 15% for RPBE-D3 and 17% for HSE06-D3. In 70 random cases, two searches that were at least as thorough as this one differed by over 0.05 eV in five (by up to 1.2 eV, or about 50%), and in a sixth only one of them found a minimum with the molecule whole. So a lower structure is missed in a few per cent or more. In 25 cases, 1.3 to 2 times the area moved the energy by 0.02 eV on average (1%), and 0.19 at most. In 27 cases on nine crystalline faces, a slab half as thick again moved it by 0.01 eV on average (1%) and 0.08 at most, but on rutile TiO₂(110) the thickness moved it by up to 0.3 eV (12%).", "notes": ["The energies count from a single molecule, but its vapour can be largely dimers or larger clusters, from which it would bind less strongly."], "adsorption_energy_eV": {"r²SCAN+rVV10": -0.58, "rev-vdW-DF2": -0.53, "RPBE-D3": -0.66, "HSE06-D3": -0.88, "ωB97M-V": -0.66}, "agreement": "The 5 functionals agree on the sign. They span 0.35 eV, or 60% of r²SCAN+rVV10's value.", "the_same_from_half_of_[AlMe2Cl]2_eV": {"r²SCAN+rVV10": 0.14, "rev-vdW-DF2": 0.11, "RPBE-D3": -0.08, "HSE06-D3": -0.17, "ωB97M-V": 0.03}, "log10_of_the_desorption_rate_per_s": {"about": "Only an estimate, which takes the binding energy for the barrier. Its prefactor of 1e16 per second is assumed, and could be off by two or three powers of ten. Each 0.1 eV of error in the energy is about another, and r²SCAN+rVV10 mostly binds too strongly, so the true rate is probably higher, and may lie outside the range. A reaction may come first.", "150 °C": {"r²SCAN+rVV10": 9, "range_over_the_functionals": [6, 10]}, "300 °C": {"r²SCAN+rVV10": 11, "range_over_the_functionals": [8, 11]}}, "in_r²SCAN+rVV10": {"geometry": {"about": "A bond here is a distance within 0.4 Å of the sum of two covalent radii, or 0.3 Å with H, and a partial one within about 0.7 Å.", "binding": "Its Al is near enough to the surface's Se for a long or partial bond.", "bonds_to_the_surface": {"adsorbate Al (which had bonds to 2 C and 1 Cl) to surface Se (which had bonds to 3 Mo)": {"ang": [2.86], "bond_index_ICOBI": [0.3]}}, "height_of_its_lowest_Al_over_the_outermost_Se_ang": 2.87, "its_most_changed_bonds_free_and_adsorbed_ang": {"Al–Cl": [[2.112, 2.139]]}, "angles_free_and_adsorbed_deg": {"at its bonded Al": [[116.4, 116.5, 127.1], [114.6, 115.4, 122.8]]}, "largest_move_in_the_slab_but_for_H_ang": {"Se": 0.04}, "shortest_distance_to_its_periodic_images_ang": 8.37}, "parts_of_the_energy_eV": {"straining_the_slab": 0.01, "straining_the_adsorbate": 0.13, "joining_the_two_in_those_shapes": -0.72}, "rVV10's_term_within_the_whole_eV": -0.34, "bader_charges_e": {"net_on_the_adsorbate's_atoms": -0.01, "at_its_closest_bonds_before_and_after": {"adsorbate Al (which had bonds to 2 C and 1 Cl)": [2.36, 2.36], "surface Se (which had bonds to 3 Mo)": [-0.54, -0.68]}}, "dipole_of_the_free_adsorbate_debye": 2.09, "shift_of_the_vacuum_level_on_adsorption_eV": 0.32, "structure": {"about": "In Å, from the slab's nearest atom, with z along the outward normal.", "cell_ang": [[13.222, 0.0, 0.0], [-6.611, 11.45, 0.0], [0.0, 0.0, 24.0]], "adsorbate": ["Al -0.09 0.07 2.86", "C -1.94 0.57 3.20", "H -2.65 -0.23 3.01", "H -2.28 1.46 2.66", "H -2.01 0.81 4.27", "C 1.40 1.26 3.21", "H 1.67 1.15 4.26", "H 1.15 2.32 3.05", "H 2.30 1.04 2.63", "Cl 0.32 -2.02 3.10"], "nearest_atoms_of_the_slab": ["Se 0.00 0.00 0.00", "Se 3.32 -0.01 -0.01", "Se -1.65 2.87 -0.01", "Se -3.32 -0.01 -0.02", "Se 1.66 2.88 -0.01", "Se 1.67 -2.88 -0.01", "Se -1.66 -2.87 0.00", "Se -4.95 2.86 -0.02", "Se 4.96 2.86 -0.01", "Mo 1.67 0.96 -1.65"]}}, "orbital_levels_from_the_vacuum_eV": {"about": "A thin slab's edges differ from a thick crystal's, and may be those of either face. An empty level within 1.2 eV of the vacuum is left out.", "r²SCAN+rVV10": {"clean_slab_over_the_whole_zone": {"highest_filled": -5.58, "lowest_empty": -4.02}, "free_adsorbate": {"highest_filled": -6.88}, "with_the_adsorbate_on_the_mesh": {"highest_filled": -5.94, "lowest_empty": -4.29, "shares_of_those_on_the_adsorbate": [0.0, 0.0]}}, "HSE06": {"clean_slab_over_the_whole_zone": {"highest_filled": -5.73, "lowest_empty": -3.82}, "free_adsorbate": {"highest_filled": -7.51}, "with_the_adsorbate_on_the_mesh": {"highest_filled": -6.11, "lowest_empty": -4.11, "shares_of_those_on_the_adsorbate": [0.0, 0.0]}}}, "runs_below": "They are those on the slab with its adsorbate, and any that ran out of memory. The references' had like inputs, and are left out with their warnings. The first steps were stopped after six on purpose, which the DFT code can call a failure.", "run_times": ["relaxations with a learned potential, and not DFT (58 atoms): 38 s on one shared H100.", "search for poses with the learned potential PET-MAD-S 1.6.0 and D3 (58 atoms): 419 s on 16 vCPUs (Intel Xeon).", "r²SCAN+rVV10 first steps from several poses in the DFT code, 3 runs (58 atoms): 616 to 1,256 s each on 8 vCPUs (AMD EPYC).", "r²SCAN+rVV10 relaxation, 2 runs (58 atoms): 106 to 121 s each on 8 vCPUs (AMD EPYC).", "r²SCAN+rVV10 single point, 2 runs (58 atoms): 664 to 789 s each on 16 vCPUs (AMD EPYC).", "rev-vdW-DF2 and RPBE single points (58 atoms): 109 s on 8 vCPUs (AMD EPYC).", "HSE06 single point (58 atoms): 25 s on one H200.", "ωB97M-V single point (58 atoms): 67 s on one H200.", "run in the DFT code that needed more memory: 62 s on 8 vCPUs (AMD EPYC)."]}